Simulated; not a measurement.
{"formula": "In4AsP3", "space_group": "Amm2", "property": "surface energy and band edges", "of": {"face": "(0 0 1)", "terminations": ["half a plane of In, with 2 P at 1.46 Å beneath it as cut", "half a plane of In, with AsP at 1.51 Å beneath it as cut"]}, "method": {"name": "r²SCAN+rVV10 on a slab, with HSE06 for the band edges that are marked so", "program": "dft", "known_error": "In our tests on ten faces, ionisation energies were on average 0.4 eV off in HSE06 and 0.8 in r²SCAN, and up to 1.1 and 1.7 too low (MgO), and seven faces' affinities 0.3 and 0.4 eV off on average, and up to 0.9 and 1.2; the surface energy is untested."}, "notes": ["The cut leaves half of one plane on each side, and a face that ends in a whole plane can have very different values.", "The cut breaks 8.5 In–P (2.55 to 2.56 Å) and 2.8 In–As (2.61 Å) bonds per nm², for the two new faces together.", "The slab's two sides differ, so its energy and stress are their means, and any pair of numbers is in the order of the terminations.", "The slab is bare and stoichiometric. A learned potential (PET-OMat) chose its cut and starting positions, from which r²SCAN+rVV10 relaxed it, with its middle held. A reconstruction may have been missed."], "caution": "Some of these results are doubtful; see the notes after them.", "values": {"mean_surface_energy_J_per_m2": 1.02, "ionisation_energy_eV": [4.89, 4.82], "electron_affinity_eV": [4.12, 4.05], "ionisation_energy_hse06_eV": [5.03, 4.96], "electron_affinity_hse06_eV": [3.92, 3.85], "mean_tensile_surface_stress_averaged_over_directions_N_per_m": 0.3, "outer_atoms_move_out_from_slab_middle_A": [{"In": -1.11}, {"In": -1.16}]}, "structure": {"cell": {"a": 4.195, "b": 8.392, "c": 11.87}, "sites": [["In", "2a", 0, 0, 0], ["In", "2a", 0, 0, 0.4955], ["In", "4e", 0.5, 0.2456, 0.2438], ["As", "2b", 0.5, 0, 0.8704], ["P", "2b", 0.5, 0, 0.371], ["P", "4d", 0, 0.2493, 0.6208]], "relaxed_in": "r²SCAN+rVV10", "starting_structure": "a calculated one from the Materials Project", "slab": {"atoms": 64, "thickness_A": 23.7, "surface_cell": {"a": 8.39, "b": 8.39, "gamma": 90.0}}}, "ground_state": {"method": "r²SCAN+rVV10", "program": "dft", "energy_above_hull_meV_per_atom": 4, "magnetic_order": "none"}, "notes_on_the_results": {"notes": ["Relaxing moves In atoms by up to 1.2 Å, so the values are of a face that has rearranged, and may no longer end as it was cut.", "Another cut of this face gives 1.02 J/m², as the mean of its two sides.", "The remaining notes are on the crystal's structure and ground state.", "At its size, the gap in r²SCAN+rVV10 is typically 20 to 40% too narrow, by our tests, and can be under half the real one."]}, "run_times": {"this_property": ["The learned potential PET-OMat, first guess at the structure, which DFT may not use (8 atoms): 8 s on 4 vCPUs (AMD EPYC).", "The learned potential PET-OMat, screening and relaxations of candidate slabs, 4 runs (at most 128 atoms): from 24 s (1 face) to 4.1 min (13 faces) on 16 vCPUs, summing to 6.9 min.", "r²SCAN+rVV10 single point, 25 runs: from 15 s (16 atoms, 96 k-points) to 2.6 min (64 atoms, 49 k-points, cell with vacuum) on 16 vCPUs (AMD EPYC), summing to 22 min.", "r²SCAN+rVV10 single point, 5 runs: from 13 s (8 atoms, 144 k-points) to 36 s (24 atoms, 8 k-points, cell with vacuum) on 4 vCPUs (AMD EPYC), summing to 1.8 min.", "r²SCAN+rVV10 relaxation in a fixed cell, 8 runs (cell with vacuum): from 26 s (24 atoms, 12 k-points, 5 steps) to 58 s (40 atoms, 12 k-points, 6 steps) on 16 vCPUs (AMD EPYC), summing to 5.2 min.", "r²SCAN+rVV10 single point with band energies, 4 runs (cell with vacuum): from 53 s (40 atoms, 16 k-points, bands at 13 k-points) to 99 s (64 atoms, 16 k-points, bands at 16 k-points) on 16 vCPUs (AMD EPYC), summing to 5.1 min.", "r²SCAN+rVV10 single point with band energies, 2 runs (8 atoms, bands at 1 k-point): 10 s (105 k-points) and 11 s (96 k-points) on 4 vCPUs (AMD EPYC).", "HSE06 single point with band energies (8 atoms, 105 k-points, bands at 1 k-point): 27 s on 16 vCPUs (AMD EPYC).", "HSE06 single point, 4 runs (cell with vacuum): from 5.2 min (24 atoms, 9 k-points) to 37 min (48 atoms, 4 k-points) on 16 vCPUs (AMD EPYC), summing to 78 min.", "Together these used 31 vCPU-hours.", "These runs were for 7 cuts of its faces together."]}}